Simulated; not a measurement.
{"formula": "Ba2SbO2Se2", "space_group": "I4/mmm", "property": "orbital make-up of the electronic states", "method": {"name": "r²SCAN, with Löwdin's projections of the states", "program": "our DFT code", "known_error": "In our tests on 61 crystals, our DFT code and VASP agreed within 0.05 eV on a centre and 1 point on a share nine times in ten, but another choice of orbitals often changes a share by 10 to 60% of itself, and typically moves a centre by 0.1 eV, or by 0.3 for an early metal's d and 0.7 for a metal's p."}, "notes": ["Our DFT code projects the states on free atoms' orbitals, made orthogonal by Löwdin's method, and our own script averages over energy, so counts and shares are approximate.", "A shell's centre is the mean energy of the middle 80% of its filled states, over all its element's atoms, and its marks are the means around their 10% and 90% points. Its count includes its share of the bonds, so a formally empty shell has one too.", "What a shell has below the lowest energy that is counted, as in the 2s bands of N, O and F, is left out, so its count can be short.", "Energies are from the Fermi level, and states are counted down to −12 eV, or −17 for Ba 5p and Sb 5s. A shell may have gaps between its marks, so its centre is a mean and needn't be a level. Weight in a distant band can pull a mark far out, and the centre too.", "Densities of states are of both spins, and are converged to about 5%, except beside narrow peaks and in dips. Those at the Fermi level are averaged over about 0.1 eV, so beside a steep edge they take in its tail.", "The rest of the states lies in shells that aren't named, such as most elements' outer s, or in no orbital, as between the atoms. Most metals' empty p shells aren't projected on, so their neighbours' counts and shares take in part of that weight.", "The empty d shell of Ba is projected on for the shares, and not for the counts.", "The d shell of Ba is wide enough to take in part of the neighbours' states, so its weight at the Fermi level can be too high.", "These states are calculated without spin–orbit coupling, which would split Ba 5p, Sb 5p and Se 4p."], "values": {"filled_shells": {"Ba 5p": {"electrons_per_atom": 6.0, "centre_eV": -12.6, "lower_mark_eV": -13.4, "upper_mark_eV": -11.6}, "Sb 5s": {"electrons_per_atom": 1.5, "centre_eV": -8.5, "lower_mark_eV": -12.1, "upper_mark_eV": -1.2}, "Sb 5p": {"electrons_per_atom": 1.6, "centre_eV": -5.01, "lower_mark_eV": -7.5, "upper_mark_eV": -2.8}, "O 2p": {"electrons_per_atom": 5.1, "centre_eV": -3.62, "lower_mark_eV": -6.4, "upper_mark_eV": -2.3}, "Se 4p": {"electrons_per_atom": 5.0, "centre_eV": -2.04, "lower_mark_eV": -3.9, "upper_mark_eV": -1.1}}, "states_at_the_fermi_level_per_eV_per_atom": 0.16, "mean_states_per_eV_per_atom_in_ranges_from_the_fermi_level": {"−1.5 to 0 eV": 0.27, "−0.3 to 0 eV": 0.18, "0 to 0.3 eV": 0.17, "0 to 1.5 eV": 0.095}, "shares_at_the_fermi_level_percent": {"Se 4p": 44, "Sb 5s": 23, "O 2p": 15, "Sb 5p": 7, "Ba 5d": 5, "the rest": 5}, "states_at_the_fermi_level_per_eV_per_atom_of_its_element": {"Ba 5d": 0.03, "Sb 5s": 0.26, "Sb 5p": 0.081, "O 2p": 0.081, "Se 4p": 0.24}}, "structure": {"cell": {"a": 4.45, "c": 16.411}, "sites": [["Ba", "4e", 0, 0, 0.3781], ["Sb", "2a", 0, 0, 0], ["O", "4c", 0, 0.5, 0], ["Se", "4e", 0, 0, 0.1671]], "relaxed_in": "r²SCAN", "starting_structure": "a calculated one from the Alexandria database"}, "ground_state": {"method": "r²SCAN", "program": "our DFT code", "energy_above_hull_meV_per_atom": 129, "magnetic_order": "none"}, "notes_on_the_results": {"notes": ["Within 1.5 eV of the Fermi level the density of states, per eV and atom and averaged over about 0.1 eV, is highest (0.73) at the lower end of that range. Unaveraged, it is under 0.002, as in a gap or a very light band, from about +1.43 to +1.68 eV."]}, "run_times": {"this_property": ["Our DFT code, r²SCAN single point with density of states, 2 runs (7 atoms, 8×8×8 k-mesh, 15×15×15 k-mesh for the density of states): 32 to 40 s each on 16 vCPUs (Intel Xeon).", "Of these, the runs added for the analysis of the shells (methods run: r²SCAN) used 8.5 vCPU-minutes.", "Of these, the runs added for the analysis of the Fermi level (methods run: r²SCAN) used 11 vCPU-minutes.", "A calculation may also rest on runs that weren't added for it."]}}